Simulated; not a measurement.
{"formula": "Sr2LaGaSe5", "space_group": "Cmc2_1", "property": "effective masses", "method": {"name": "r²SCAN+rVV10 without spin–orbit coupling or phonons, as the bare bands' conductivity masses, averaged over each edge's carriers at 300 K", "program": "The DFT code and BoltzTraP2 26.3.1", "known_error": "In our tests against HSE06 with spin–orbit coupling, r²SCAN's mean masses were 8% off for the electrons of 12 semiconductors and 13% off for the holes of nine, which were mostly too light."}, "notes": ["A carrier's mass is the harmonic mean over directions.", "The distance to the next band is the least at one k-point, among the states within 0.1 eV of the edge.", "The remaining notes are on the crystal's structure and ground state.", "The gap in r²SCAN+rVV10 is typically 20 to 30% too narrow, by our tests."], "values": {"electron_mass_mₑ": 0.27, "electron_masses_by_direction_mₑ": {"along a": 0.15, "along c": 0.3, "along b": 0.76}, "electron_density_of_states_mass_mₑ": 0.3, "effective_density_of_conduction_states_at_300_K_per_cm3": 4.2e+18, "conduction_bottom_at": "Γ", "distance_to_the_next_conduction_band_eV": 0.5, "hole_mass_mₑ": 1.0, "hole_masses_by_direction_mₑ": {"along b": 0.45, "along a": 2.5, "along c": 3.5}, "hole_density_of_states_mass_mₑ": 1.5, "effective_density_of_valence_states_at_300_K_per_cm3": 4.5e+19, "valence_top_at": "Γ", "distance_to_the_next_valence_band_eV": 0.0}, "structure": {"cell": {"a": 4.161, "b": 18.931, "c": 12.775}, "sites": [["Sr", "4a", 0, 0.1142, 0], ["Sr", "4a", 0, 0.1192, 0.3522], ["La", "4a", 0, 0.205, 0.6553], ["Ga", "4a", 0, 0.4447, 0.2569], ["Se", "4a", 0, 0.0381, 0.6506], ["Se", "4a", 0, 0.2962, 0.9948], ["Se", "4a", 0, 0.3224, 0.3229], ["Se", "4a", 0, 0.3576, 0.6741], ["Se", "4a", 0, 0.4963, 0.9186]], "relaxed_in": "r²SCAN+rVV10", "starting_structure": "a calculated one from the Alexandria database"}, "ground_state": {"method": "r²SCAN+rVV10", "program": "dft", "energy_above_hull_meV_per_atom": 48, "magnetic_order": "none"}, "run_times": {"this_property": ["r²SCAN+rVV10 single point with band energies, 6 runs (18 atoms, 20 k-points): from 16 s (bands at 28 k-points) to 2.1 min (bands at 320 k-points) on 16 vCPUs (AMD EPYC), summing to 7.0 min.", "BoltzTraP2, band interpolation and Boltzmann transport (18 atoms, 8 bands, 448 irreducible k-points): 10 s on 4 vCPUs (Intel Xeon).", "Together these used 1.9 vCPU-hours."]}}